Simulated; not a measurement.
{"material": "amorphous SiO₂/largely crystalline HfO₂ with an oxide layer of 50% B and 50% Ca", "family": "dipole layers between amorphous silica and largely crystalline hafnia", "design": {"dopant": "Ca", "codopant": "B", "share": 50}, "added_cations_1e14_per_cm2": {"B": 3.63, "Ca": 3.63}, "method": "Learned potentials made this structure. NEP89 quenched the two films, and PET-MAD relaxed them, and then, with every mass set to 25 u, melted the middle of the stack at 5000 K, held it at 3200 K for 4.5 ps, cooled it to 1400 K in 9 ps and then to 100 K, and relaxed it. r²SCAN at 500 eV (PAW, Γ point, dipole correction) then relaxed it for up to 12 steps, towards 0.12 eV/Å. Atoms tagged 0 stayed where the potentials put them, and those tagged 2 moved as one body. The undoped stacks' and crystalline oxides' values were calculated beforehand in the DFT code, with the same PAW files. A threshold shift is the vacuum step of a blank, which is the same stack with a layer of HfO₂, less this stack's.", "check_against_measurements": "This method missed its check: for six elements, differences between mean shifts were 0.32 V off, where 0.25 was allowed and predicting no change gives 0.44. That supports a large change's direction, and not its size. The other quantities are unchecked. No measured shift was compared for B. No measured shift was compared for Ca.", "limits": "There is no silicon channel, gate metal or fixed charge, and the layer was put at the interface by hand. The potentials have no explicit long-range electrostatics. PET-MAD's energies favour large dipoles more than r²SCAN's do, so it probably exaggerates differences between layers. The slab's free faces can set its gap. The melt's height is fixed by an assumed volume for each oxide, which the added thickness mostly repeats.", "note": "This is one small glass. Its step scatters from glass to glass by 0.6 to 1.2 V, depending on the layer, so only the mean of many is a prediction. A state's shares are as the DFT code divides it among the atoms, and another division would give other shares.", "zero_of_the_shifts": "The blank only adds HfO₂ to HfO₂, which should shift nothing, yet its vacuum step lies 0.26 ± 0.05 V from that of the stack with no layer, for an unknown cause. So the zero of these shifts is unsure by about that much, and those from the blank were mostly more negative than the measured ones.", "threshold_shift_of_all_cells_V": {"mean": -0.657, "standard_error": 0.076, "cells": 128, "mean_from_the_stack_with_no_layer": -0.392}, "r2SCAN": {"vacuum_step_hafnia_less_silica_eV": 1.505, "slab_gap_eV": 2.829, "highest_filled_state_shares": {"O": 0.94, "Si": 0.0, "Hf": 0.05, "Ca": 0.01, "B": 0.0}, "lowest_empty_state_shares": {"O": 0.67, "Si": 0.27, "Hf": 0.0, "Ca": 0.05, "B": 0.0}, "threshold_shift_V": -1.959, "largest_force_left_eV_per_angstrom": 0.441, "dopants": {"B": {"effective_coordination_number": 2.96, "oxygen_bond_angstrom": 1.374, "share_of_its_oxygens_on_Si": 0.36, "share_of_its_oxygens_on_Hf": 0.55}, "Ca": {"effective_coordination_number": 4.16, "oxygen_bond_angstrom": 2.307, "share_of_its_oxygens_on_Si": 0.41, "share_of_its_oxygens_on_Hf": 0.65}}, "Si_O_Si_bridges": 43, "oxygens_on_one_Si": 10, "O_O_bonds": 0}, "structure_from_the_learned_potentials": {"cell_angstrom": [10.5, 10.5, 29.0], "elements": "O O Si Si Si O O O Si O O Si O O Si O Si O Si Si O O O O O Si O Si O O O O Si O Si Si O O Si O O O O Si O O O O O O Si O O Si O O O O O O Si O Si O Si Si O O O Si Si O O O O O O O Hf O O Hf O Hf O Hf Hf O Hf O Hf Hf O O Hf O O O Hf O O O O O O Hf O O Hf O O Hf O O Hf O Hf O Hf O Hf Hf Hf O Hf O Hf O O O Hf O O O O O O O O O Hf O O Hf O Ca O B B O O Ca B O O O Ca O B O Ca O", "tags": "111000111001100110111010000111100000001000100111101011110011111010111000221111211121221112211211222122211221112111112111122122111212121122111112111111111111111111", "positions_angstrom": [[5.121, 7.969, 11.891], [9.142, 1.035, 10.662], [1.198, 6.934, 11.077], [5.177, 0.056, 6.921], [10.236, 8.836, 7.307], [8.065, 0.122, 8.62], [3.956, 3.256, 11.932], [1.888, 10.353, 10.558], [7.81, 1.944, 11.269], [1.141, 4.42, 7.7], [4.697, 5.555, 5.74], [2.385, 2.818, 11.958], [8.269, 3.641, 11.221], [2.021, 5.082, 5.335], [1.091, 3.98, 6.134], [2.562, 7.775, 10.727], [5.196, 9.538, 12.319], [6.965, 6.523, 6.883], [9.031, 10.086, 9.782], [4.846, 5.235, 9.408], [1.078, 5.885, 9.746], [5.476, 10.496, 8.484], [8.209, 6.774, 9.288], [4.266, 1.364, 6.522], [8.49, 2.088, 6.891], [3.159, 6.142, 5.866], [2.283, 10.496, 5.55], [5.552, 0.778, 9.884], [1.254, 3.918, 12.272], [1.81, 2.368, 10.445], [4.734, 6.864, 9.514], [9.384, 10.019, 6.511], [2.674, 8.983, 6.064], [4.204, 9.258, 6.641], [2.622, 1.268, 6.534], [8.585, 3.684, 6.547], [8.774, 4.814, 7.728], [2.877, 6.382, 7.453], [2.508, 1.07, 9.682], [6.706, 0.15, 6.314], [2.934, 7.616, 5.182], [1.292, 8.655, 6.895], [7.382, 1.688, 12.737], [8.154, 0.487, 7.042], [1.854, 2.555, 5.955], [8.275, 8.974, 10.713], [3.297, 4.68, 9.292], [5.906, 10.25, 11.042], [6.021, 4.766, 10.411], [9.471, 7.399, 7.114], [4.53, 4.617, 12.642], [7.084, 4.106, 5.956], [7.949, 6.261, 11.706], [1.952, 0.488, 14.084], [6.668, 1.943, 10.074], [5.824, 9.804, 13.705], [10.009, 3.853, 5.701], [5.543, 4.683, 8.104], [3.705, 4.798, 13.994], [10.206, 7.506, 11.001], [8.63, 7.389, 10.722], [6.154, 4.601, 12.844], [4.087, 7.213, 10.966], [2.164, 1.002, 8.094], [7.135, 4.839, 11.559], [2.068, 5.464, 8.516], [1.05, 3.813, 15.406], [4.049, 1.383, 9.969], [4.32, 5.009, 16.54], [8.352, 6.4, 7.746], [6.032, 5.204, 6.63], [10.206, 9.215, 8.887], [9.307, 3.289, 22.173], [1.801, 10.15, 21.555], [1.715, 1.725, 19.993], [10.266, 6.374, 18.293], [1.338, 6.43, 12.55], [2.008, 4.019, 17.875], [3.244, 8.55, 22.003], [6.299, 1.875, 16.579], [7.586, 4.436, 20.151], [1.216, 2.178, 16.784], [9.886, 8.634, 23.818], [5.838, 3.701, 20.91], [1.832, 1.555, 23.48], [3.013, 1.514, 21.817], [8.714, 4.941, 18.546], [4.874, 5.608, 20.839], [7.842, 6.924, 16.284], [4.061, 3.332, 21.969], [8.618, 1.371, 21.969], [0.399, 0.178, 19.892], [0.379, 8.826, 19.131], [6.742, 4.706, 22.714], [5.924, 10.455, 20.815], [10.158, 3.454, 18.0], [9.698, 6.984, 21.932], [7.144, 7.697, 23.745], [5.869, 6.57, 22.793], [3.356, 0.144, 14.872], [9.812, 10.125, 21.678], [1.437, 3.506, 21.68], [1.913, 8.602, 23.633], [6.696, 1.991, 21.478], [6.572, 0.893, 19.065], [0.558, 6.876, 23.393], [1.655, 6.766, 21.695], [4.234, 1.114, 20.064], [6.338, 7.565, 19.748], [2.357, 5.107, 20.003], [1.824, 4.981, 23.703], [4.847, 1.421, 18.19], [4.537, 10.098, 16.946], [0.144, 0.741, 17.835], [0.749, 5.411, 16.814], [7.589, 9.018, 20.239], [8.652, 5.194, 21.934], [8.69, 8.579, 16.036], [0.952, 3.596, 19.681], [2.48, 9.17, 16.584], [1.079, 7.04, 19.673], [2.955, 5.126, 21.994], [0.444, 3.338, 23.374], [6.059, 6.361, 15.527], [8.314, 8.493, 22.34], [9.828, 1.373, 23.661], [3.691, 8.411, 18.164], [10.061, 4.987, 20.27], [9.421, 1.549, 20.107], [7.311, 10.287, 22.337], [3.831, 5.092, 18.442], [9.848, 5.164, 23.714], [3.018, 1.703, 17.186], [5.328, 8.342, 21.556], [7.368, 6.78, 21.355], [2.258, 6.713, 17.972], [3.874, 6.717, 23.055], [4.24, 10.474, 22.241], [1.306, 6.495, 15.307], [9.187, 5.483, 16.304], [1.758, 5.123, 13.992], [5.202, 9.185, 19.227], [4.943, 3.468, 18.972], [0.62, 10.223, 23.267], [1.452, 9.923, 12.917], [8.375, 1.55, 18.071], [4.883, 6.837, 18.347], [6.643, 3.21, 16.551], [3.434, 10.042, 16.119], [3.943, 5.763, 11.654], [2.837, 8.245, 19.997], [5.93, 1.326, 14.371], [5.467, 5.179, 15.831], [3.639, 10.006, 12.116], [2.335, 1.761, 13.149], [7.554, 6.656, 18.263], [10.449, 3.781, 10.394], [6.155, 3.971, 15.521], [2.324, 10.02, 11.843], [0.867, 0.824, 15.213], [0.196, 9.202, 16.685], [7.49, 3.658, 17.506]]}, "structure_after_r2SCAN": {"cell_angstrom": [10.5, 10.5, 29.0], "elements": "O O Si Si Si O O O Si O O Si O O Si O Si O Si Si O O O O O Si O Si O O O O Si O Si Si O O Si O O O O Si O O O O O O Si O O Si O O O O O O Si O Si O Si Si O O O Si Si O O O O O O O Hf O O Hf O Hf O Hf Hf O Hf O Hf Hf O O Hf O O O Hf O O O O O O Hf O O Hf O O Hf O O Hf O Hf O Hf O Hf Hf Hf O Hf O Hf O O O Hf O O O O O O O O O Hf O O Hf O Ca O B B O O Ca B O O O Ca O B O Ca O", "tags": "111000111001100110111010000111100000001000100111101011110011111010111000221111211121221112211211222122211221112111112111122122111212121122111112111111111111111111", "positions_angstrom": [[5.086, 7.825, 12.079], [9.126, 0.964, 10.704], [1.089, 6.742, 11.174], [5.177, 0.056, 6.921], [10.236, 8.836, 7.307], [8.065, 0.122, 8.62], [3.986, 3.079, 12.14], [1.87, 10.209, 10.475], [7.81, 1.869, 11.333], [1.141, 4.42, 7.7], [4.697, 5.555, 5.74], [2.482, 2.468, 12.243], [8.231, 3.577, 11.29], [2.021, 5.082, 5.335], [1.091, 3.98, 6.134], [2.469, 7.6, 11.126], [5.11, 9.44, 12.357], [6.965, 6.523, 6.883], [9.014, 10.054, 9.792], [4.82, 5.18, 9.438], [1.065, 5.922, 9.705], [5.476, 10.496, 8.484], [8.22, 6.762, 9.29], [4.266, 1.364, 6.522], [8.49, 2.088, 6.891], [3.159, 6.142, 5.866], [2.283, 10.496, 5.55], [5.528, 0.678, 9.935], [1.244, 3.348, 12.751], [1.859, 2.219, 10.671], [4.608, 6.793, 9.681], [9.384, 10.019, 6.511], [2.674, 8.983, 6.064], [4.204, 9.258, 6.641], [2.622, 1.268, 6.534], [8.585, 3.684, 6.547], [8.774, 4.814, 7.728], [2.877, 6.382, 7.453], [2.489, 1.005, 9.718], [6.706, 0.15, 6.314], [2.934, 7.616, 5.182], [1.292, 8.655, 6.895], [7.408, 1.61, 12.804], [8.154, 0.487, 7.042], [1.854, 2.555, 5.955], [8.247, 8.932, 10.697], [3.272, 4.627, 9.282], [5.826, 10.066, 11.027], [5.99, 4.688, 10.434], [9.471, 7.399, 7.114], [4.485, 4.483, 12.815], [7.084, 4.106, 5.956], [7.9, 6.199, 11.698], [1.889, 0.165, 14.193], [6.64, 1.833, 10.174], [5.689, 9.871, 13.72], [10.009, 3.853, 5.701], [5.543, 4.683, 8.104], [3.627, 4.68, 14.144], [10.171, 7.48, 11.095], [8.602, 7.347, 10.747], [6.124, 4.537, 12.905], [4.024, 7.055, 11.19], [2.164, 1.002, 8.094], [7.085, 4.768, 11.604], [2.068, 5.464, 8.516], [0.938, 3.562, 15.596], [4.037, 1.305, 9.999], [4.007, 4.631, 16.744], [8.352, 6.4, 7.746], [6.032, 5.204, 6.63], [10.206, 9.215, 8.887], [9.014, 2.945, 22.404], [1.509, 9.806, 21.785], [1.447, 1.384, 20.216], [9.971, 6.061, 18.498], [0.982, 5.737, 12.402], [1.704, 3.635, 18.094], [2.951, 8.206, 22.233], [6.083, 1.55, 16.767], [7.3, 4.093, 20.374], [1.027, 1.838, 16.945], [9.593, 8.289, 24.048], [5.553, 3.357, 21.16], [1.539, 1.211, 23.71], [2.72, 1.169, 22.047], [8.423, 4.63, 18.781], [4.585, 5.258, 21.077], [7.555, 6.587, 16.504], [3.768, 2.988, 22.2], [8.326, 1.026, 22.199], [0.134, -0.158, 20.142], [0.092, 8.486, 19.4], [6.45, 4.362, 22.944], [5.641, 10.087, 21.047], [9.836, 3.163, 18.199], [9.405, 6.639, 22.162], [6.852, 7.352, 23.975], [5.576, 6.226, 23.023], [3.087, -0.523, 15.02], [9.52, 9.78, 21.908], [1.144, 3.161, 21.91], [1.62, 8.257, 23.864], [6.413, 1.639, 21.675], [6.316, 0.515, 19.256], [0.266, 6.532, 23.623], [1.363, 6.421, 21.925], [3.95, 0.752, 20.262], [6.042, 7.2, 19.98], [2.058, 4.748, 20.218], [1.532, 4.636, 23.933], [4.597, 1.027, 18.415], [4.215, 9.688, 17.177], [-0.078, 0.429, 18.011], [0.48, 5.107, 17.007], [7.284, 8.665, 20.474], [8.359, 4.849, 22.164], [8.395, 8.245, 16.267], [0.636, 3.234, 19.908], [2.129, 8.805, 16.879], [0.775, 6.661, 19.916], [2.663, 4.782, 22.224], [0.151, 2.994, 23.604], [5.761, 6.008, 15.768], [8.022, 8.149, 22.57], [9.535, 1.029, 23.892], [3.396, 8.028, 18.414], [9.782, 4.672, 20.491], [9.182, 1.237, 20.336], [7.019, 9.942, 22.568], [3.534, 4.698, 18.671], [9.556, 4.82, 23.945], [2.814, 1.351, 17.292], [5.036, 7.997, 21.786], [7.069, 6.432, 21.584], [1.946, 6.332, 18.172], [3.581, 6.372, 23.285], [3.947, 10.13, 22.471], [1.032, 6.197, 15.435], [8.938, 5.192, 16.468], [1.646, 4.831, 14.225], [4.904, 8.817, 19.452], [4.657, 3.099, 19.193], [0.327, 9.879, 23.498], [1.358, 9.812, 12.849], [8.117, 1.281, 18.311], [4.575, 6.445, 18.593], [6.355, 2.898, 16.756], [3.123, 9.578, 16.341], [3.882, 5.576, 11.784], [2.532, 7.871, 20.228], [5.942, 1.334, 14.459], [5.148, 4.828, 16.032], [3.56, 9.816, 12.045], [2.649, 1.365, 13.377], [7.271, 6.336, 18.48], [10.563, 3.804, 10.98], [5.84, 3.612, 15.679], [2.247, 9.864, 11.792], [0.776, 0.67, 15.221], [-0.135, 8.797, 17.056], [7.157, 3.415, 17.702]]}, "run_times": ["melt and quench of 2 cells with the learned potential PET-MAD, 64 runs (162 atoms): 2,116 to 6,489 s each on 4 vCPUs (AMD EPYC, Intel Xeon).", "r²SCAN relaxation, 128 runs (162 atoms): 113 to 1,052 s each on 16 vCPUs (AMD EPYC, Intel Xeon).", "HSE06 single point, 4 runs (162 atoms): 430 to 796 s each on 16 vCPUs (AMD EPYC, Intel Xeon)."]}